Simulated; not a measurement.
{"formula": "MgZn7Se8", "space_group": "F-43m", "property": "point defect", "of": {"defect": "Zn on Se's site", "site": ["Se", "16e", 0.6251, 0.6251, 0.6251]}, "method": {"name": "HSE06 supercell at one k-point, with the atoms relaxed from where r²SCAN left them after a search in PBEsol, and corrected for its size, with r²SCAN's changes of energy in a larger supercell of 128 atoms", "program": "VASP 6.6.1, with our DFT code for the band gap and the permittivities, and pydefect 0.10.1 for the correction", "known_error": "This sort of defect wasn't checked systematically, but donors' levels deeper than 0.1 eV were 0.3 eV from measured ones on average, and anion vacancies' 0.5 eV; those tests had no larger supercell and no relaxation in the hybrid."}, "notes": ["Only the nearest neighbours are listed, so longer bonds may be left out. An element's sites are numbered in the order in which the structure lists them.", "The remaining notes are on the crystal's structure and ground state.", "The gap in r²SCAN is typically 20 to 30% too narrow, by our tests."], "caution": "Some of these results are doubtful; see the notes after them.", "values": {"host_band_gap_eV": 2.49, "stable_charges": [2, 1, 0, -1], "transition_levels": [{"charges": "+2/+1", "above_valence_band_eV": 1.52, "below_conduction_band_eV": 0.97}, {"charges": "+1/0", "above_valence_band_eV": 1.75, "below_conduction_band_eV": 0.74}, {"charges": "0/-1", "above_valence_band_eV": 2.37, "below_conduction_band_eV": 0.12}], "capture_of_a_carrier": {"charge_before": 1, "captures": "hole", "zero_phonon_line_eV": 1.52, "relaxation_energy_eV": 0.59, "mean_phonon_energy_meV": 18, "huang_rhys_factor": 33.7, "classical_barrier_to_nonradiative_capture_eV": 0.36, "emission_peak_if_radiative_eV": 0.93, "emission_width_at_300_K_eV": 0.42}}, "structure": {"cell": {"a": 11.402}, "sites": [["Mg", "4a", 0, 0, 0], ["Zn", "4b", 0.5, 0.5, 0.5], ["Zn", "24g", 0, 0.25, 0.25], ["Se", "16e", 0.128, 0.128, 0.128], ["Se", "16e", 0.6251, 0.6251, 0.6251]], "relaxed_in": "r²SCAN", "starting_structure": "an ordered model of a disordered alloy, made by putting other elements into a structure from the Materials Project or the Crystallography Open Database and relaxing it with the learned potential PET-OMat"}, "ground_state": {"method": "r²SCAN", "program": "our DFT code", "energy_above_hull_meV_per_atom": 9, "magnetic_order": "none"}, "notes_on_the_results": {"notes": ["Charges from +2 to −4 were calculated, in a supercell of 64 atoms whose images lie 11.4 Å apart. There, at one mean-value k-point, away from Γ, VASP relaxed 60 defect structures with PBEsol, and then, with r²SCAN, the best at each charge that the defect held. A relaxation stops, often at its first step in the second functional, once it is predicted to gain under 4 meV more in the first or 8 meV in the second, and that gain is counted. One that runs out of steps may have up to 50 meV left. The size correction (after Kumagai and Oba) uses a static permittivity of 9.1. Each of two sites of Se had its own search through the charges. The numbers here are for the site Se2, on which the defect costs least in r²SCAN, to within 0.05 eV, at a charge of 0.", "VASP then relaxed the perfect cell and seven of the defect's structures in HSE06, on the same lattice. The perfect cell's atoms hardly moved. The valence-band top is the perfect cell's highest level, moved by r²SCAN's step from its k-point to the true top, and the gap of 2.5 eV is HSE06's by our DFT code.", "With r²SCAN, VASP also relaxed the states that are stable or nearly so in a larger supercell, of 128 atoms whose images lie 16.1 Å apart, and corrected them likewise. That changed their energies by +0.12 eV at +2, +0.08 eV at +1, +0.01 eV at 0, +0.11 eV at −1 and +0.23 eV at −2. HSE06 wasn't run in that cell, and its energies at those charges are given the same changes.", "As the Fermi level rises through the gap, the defect's charge goes from +2 to +1, then 0, then −1. (+2/+1) lies 1.52 eV above the valence-band top and 0.97 eV below the conduction-band bottom. (+1/0) lies 1.75 eV above the valence-band top and 0.74 eV below the conduction-band bottom. (0/−1) lies 2.37 eV above the valence-band top and 0.12 eV below the conduction-band bottom.", "Counting from the valence-band top, the study from r²SCAN's energies, in the same gap, has (+2/+1) at 1.33 eV; (+1/0) at 1.59 eV; (0/−1) at 2.19 eV.", "At a charge of −1, with one unpaired electron and 64% of the atoms' spin on three Zn, it has 4 Zn at 2.37 to 2.54 Å, where Se had 4 Zn at 2.47 Å, and lies 0.3 Å off the site, and one Zn atom has moved 1.0 Å off its site. At a charge of 0, it has 4 Zn at 2.38 to 2.81 Å, where Se had 4 Zn at 2.47 Å, and lies 0.3 Å off the site, and 2 Zn atoms have moved 0.7 Å off their sites. At a charge of +1, with one unpaired electron and 53% of the atoms' spin on two Zn, it has 3 Zn at 2.49 to 2.70 Å, where Se had 4 Zn at 2.47 Å (of which 1 Zn is now 3.11 Å away). At a charge of +2, it has 3 Zn at 2.83 Å, where Se had 4 Zn at 2.47 Å (of which 1 Zn is now 3.76 Å away), and lies 0.7 Å off the site.", "The defect's own relaxation in HSE06 gained 0.09 eV at +2, 0.02 eV at +1, 0.03 eV at 0, 0.04 eV at −1, 0.03 eV at −2, 0.03 eV at −3 and 0.04 eV at −4.", "At a charge of +1 the defect can capture a hole from the valence-band top, which frees 1.52 eV. The atoms then move, by 9.0 amu^½ Å in mass-weighted distance, and give 0.59 eV to phonons, so the emission peaks at 0.93 eV. Of that relaxation, 0.08 eV is the correction for the cell's size, mostly for the ions' polarisation beyond it. The motion and its forces are only those within the cell. By the forces that set off that motion, the phonons' mean energy is 18 meV, and so the Huang–Rhys factor is 34. That makes the band 0.24 eV wide at half its height in the cold, and 0.42 eV at 300 K. The two states' parabolas cross 0.36 eV up, which is the classical barrier to capture without light. Any error in HSE06's gap passes into these energies. Stiff modes rule the phonons' mean energy, so the Huang–Rhys factor is a lower bound. In our one test, HSE06 put the emission of C in GaN 0.6 eV too low.", "The levels on the other site are only for information, and are from r²SCAN's energies in the first supercell, counted from HSE06's valence-band top. On Se1 it costs 0.17 eV more in mid-gap, and has (+2/+1) at 1.33 eV; (+1/0) at 1.62 eV; (0/−1) at 2.25 eV.", "The charge +1 is stable by only 0.11 eV, which is within this method's error, so it may not be stable at all. HSE06 often makes so wide a gap too narrow, by a few tenths of an eV or, in the widest, by over 2 eV, so levels may lie further from one edge or both than is given, and one just inside the true gap may be missed."]}, "run_times": {"this_property": ["Our DFT code, r²SCAN single point (16 atoms, 3×3×3 k-mesh): 11 s on 4 vCPUs (AMD EPYC).", "Our DFT code, HSE06 single point with band energies (16 atoms, 3×3×3 k-mesh, bands at 1 k-point): 47 s on 16 vCPUs (AMD EPYC).", "Our DFT code, r²SCAN single point with band energies (16 atoms, 4×4×4 k-mesh, bands at 4 k-points): 15 s on 4 vCPUs (AMD EPYC).", "Our DFT code, r²SCAN DFPT Γ-point phonons, permittivity and Born charges with their ground state (16 atoms, 4×4×4 k-mesh, further k-points of its own for the field's response): 81 s on 16 vCPUs (AMD EPYC).", "pydefect, finite-size charge corrections, 69 runs: 1 to 3 s each on 4 vCPUs (AMD EPYC), summing to 2.8 min.", "Its runs, timed or not, include those on the perfect crystal, and the semilocal search for the defect's structures."]}}